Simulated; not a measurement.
{"formula": "Zn3Ga2Cr12Se24", "space_group": "I-4m2", "property": "electric field gradients and quadrupole couplings", "method": {"name": "r²SCAN", "program": "dft", "known_error": "In our tests on 74 crystals, none a known magnet or with a U, 83 quadrupole couplings lay typically 10% from the measured ones, but small ones can be far off, and in four salts with nearly degenerate d orbitals Fe's Mössbauer splittings were mostly 1.6 to 3 times too large."}, "notes": ["The gradients are for atoms at rest. Vzz is the tensor's principal value of largest size. A coupling is the size of eQVzz/h, for the isotope's tabulated quadrupole moment Q (Stone, IAEA, INDC(NDS)-0833, 2021). A site's number counts its element's sites in the structure's order.", "The gradients are those of the magnetic state, whose order, uneven filling of the orbitals or slight distortion can give a site a gradient or an asymmetry that the structure's symmetry forbids. Where it makes a site's atoms differ, the largest is given. An NQR line leaves out the hyperfine field of that order, which would split it.", "The remaining notes are on the crystal's structure and ground state.", "r²SCAN can choose the wrong magnetic order, or give one to a crystal that really has none."], "caution": "Some of these results are doubtful; see the notes after them.", "structure": {"cell": {"a": 7.445, "c": 31.56}, "sites": [["Zn", "2a", 0, 0, 0], ["Zn", "4f", 0, 0.5, 0.0828], ["Ga", "4e", 0, 0, 0.331], ["Cr", "8i", 0.237, 0, 0.793], ["Cr", "8i", 0.2462, 0, 0.1266], ["Cr", "8i", 0.2497, 0, 0.4583], ["Se", "8i", 0.2311, 0, 0.5383], ["Se", "8i", 0.231, 0, 0.8724], ["Se", "8i", 0.2338, 0, 0.2053], ["Se", "8i", 0.2696, 0, 0.0452], ["Se", "8i", 0.2664, 0, 0.3771], ["Se", "8i", 0.2689, 0, 0.7117]], "relaxed_in": "r²SCAN", "starting_structure": "a calculated one from the Materials Project"}, "values": {"sites": {"Zn1": {"Vzz_1e21_V_per_m2": 0.065, "asymmetry": 0.0, "isotope": "67Zn", "quadrupole_coupling_size_MHz": 0.191, "highest_NQR_line_MHz": 0.057}, "Zn2": {"Vzz_1e21_V_per_m2": -0.075, "asymmetry": 0.6, "isotope": "67Zn", "quadrupole_coupling_size_MHz": 0.223, "highest_NQR_line_MHz": 0.063}, "Ga": {"Vzz_1e21_V_per_m2": -2.25, "asymmetry": 0.84, "Vzz_axis": "at right angles to c", "isotope": "69Ga", "quadrupole_coupling_size_MHz": 9.29, "highest_NQR_line_MHz": 5.16}, "Cr1": {"Vzz_1e21_V_per_m2": 1.54, "asymmetry": 0.84, "isotope": "53Cr", "quadrupole_coupling_size_MHz": 5.58, "highest_NQR_line_MHz": 3.1}, "Cr2": {"Vzz_1e21_V_per_m2": -2.54, "asymmetry": 0.3, "isotope": "53Cr", "quadrupole_coupling_size_MHz": 9.21, "highest_NQR_line_MHz": 4.67}, "Cr3": {"Vzz_1e21_V_per_m2": -1.09, "asymmetry": 0.99, "isotope": "53Cr", "quadrupole_coupling_size_MHz": 3.95, "highest_NQR_line_MHz": 2.27}, "Se1": {"Vzz_1e21_V_per_m2": 7.18, "asymmetry": 0.14}, "Se2": {"Vzz_1e21_V_per_m2": 8.25, "asymmetry": 0.31}, "Se3": {"Vzz_1e21_V_per_m2": -3.64, "asymmetry": 0.33}, "Se4": {"Vzz_1e21_V_per_m2": 7.78, "asymmetry": 0.38}, "Se5": {"Vzz_1e21_V_per_m2": 17.1, "asymmetry": 0.06}, "Se6": {"Vzz_1e21_V_per_m2": 20.1, "asymmetry": 0.1}}}, "ground_state": {"method": "r²SCAN", "program": "dft", "energy_above_hull_meV_per_atom": 1, "magnetic_order": "ferromagnetic"}, "notes_on_the_results": {"notes": ["By Löwdin's projections, Ga's p orbital along the axis of Vzz holds 0.57 electrons, and the two across it 0.55 each on average. These counts move charge from anions to cations, so they compare only between sites with like neighbours, and to about 0.03 electron. In our tests an imbalance of under 0.2 electron followed the gradient poorly.", "Where the asymmetry is near 1, Vzz's sign and axis say little.", "The remaining notes are on the crystal's structure and ground state.", "Without a U, the gap in r²SCAN of a compound with moments on an open d shell can be several times too narrow."]}, "run_times": {"this_property": ["r²SCAN single point with electric field gradients (41 atoms, 64 k-points, spin-polarised): 4.1 min on 16 vCPUs (Intel Xeon).", "r²SCAN single point (41 atoms, 64 k-points, spin-polarised): 8.1 min on 16 vCPUs (Intel Xeon).", "Together these used 3.3 vCPU-hours."]}}